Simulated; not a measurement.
{"formula": "LiMnPaS4", "space_group": "Imma", "property": "magnetic ordering temperature, exchange couplings and magnons", "method": {"name": "r²SCAN fit to collinear orders' energies, with a classical Monte Carlo", "program": "The DFT code and UppASD 6.0.2", "known_error": "On insulators in our tests, it came within a quarter of the measured ordering temperature for 8 of 17, and was mostly too high."}, "notes": ["The couplings are from the energies of collinear orders, with the relaxed crystal held. 13 runs were made, in cells of up to 28 atoms. The k-meshes have 32 to 64 points.", "The magnons are from linear spin-wave theory without anisotropy.", "The Curie–Weiss temperature is much rougher than an ordering temperature, and can have the wrong sign where couplings compete.", "A coupling's neighbours are the number of such pairs that an atom of its first site has, on average.", "With the same couplings, quantum spins S would have mean-field and Curie–Weiss temperatures (S + 1)/S times as large as these classical ones.", "For Cr, Mn, Fe and Ni, r²SCAN's couplings are about 1.2 to 2.2 times too strong (judging by Alaei et al., arXiv:2504.15764). Classical spins order too low, which partly hides that in the temperature.", "The values leave out spin–orbit coupling.", "The remaining notes are on the crystal's structure and ground state.", "Few compounds of Pa have been made, so a missing competing phase is likelier than usual.", "With spin–orbit coupling a gap in r²SCAN is usually too narrow, so it needn't be nearer the real one than the gap without.", "r²SCAN can choose the wrong magnetic order, or give one to a crystal that really has none."], "caution": "The crystal's structure or ground state is in some doubt; see the notes after the results.", "structure": {"cell": {"a": 7.475, "b": 8.151, "c": 10.316}, "sites": [["Li", "4e", 0, 0.25, 0.6532], ["Mn", "4c", 0.25, 0.25, 0.25], ["Pa", "4a", 0, 0, 0], ["S", "8h", 0, 0.0325, 0.2502], ["S", "8i", 0.2337, 0.25, 0.9941]], "relaxed_in": "r²SCAN", "starting_structure": "a calculated one from the Alexandria database"}, "values": {"neel_temperature_K": 37, "mean_field_temperature_K": 51, "curie_weiss_temperature_K": -67, "model_keeps_the_order": true, "magnon_bandwidth_meV": 5.5, "fastest_magnon_speed_km_per_s": 3.7, "slowest_magnon_speed_km_per_s": 2.9, "mean_spins_with_what_they_induce_μB": {"Mn": 5.0}, "chief_couplings": [{"pair": "Mn–Mn", "distance_Å": 3.74, "neighbours": 2, "spins": "opposed", "J_meV": -2.58}, {"pair": "Mn–Mn", "distance_Å": 6.57, "neighbours": 4, "spins": "parallel", "J_meV": -0.24}, {"pair": "Mn–Mn", "distance_Å": 7.48, "neighbours": 2, "spins": "parallel", "J_meV": -0.5}, {"pair": "Mn–Mn", "distance_Å": 7.56, "neighbours": 4, "spins": "opposed", "J_meV": -2.34}, {"pair": "Mn–Mn", "distance_Å": 7.56, "neighbours": 4, "spins": "opposed", "J_meV": -0.18}]}, "ground_state": {"method": "r²SCAN", "program": "dft", "energy_above_hull_meV_per_atom": 9, "magnetic_order": "antiferromagnetic"}, "notes_on_the_results": {"notes": ["They are fitted to E = −Σ J e·e over pairs of unit vectors, so a positive J favours parallel spins. There are 5 couplings, out to 7.6 Å, which take in those of longer bonds. The fit misses the energies by 0.12 meV per spin, where those energies span 15 meV per spin.", "All of one atom's couplings add up to: Mn +13.2 meV. In such a sum each counts as positive where it favours this order. In the model, parallel spins lie 15 meV per spin above this order, with the structure held.", "In the model this order is stable against every small turn, so no spiral, canting or other order lies lower.", "The remaining notes are on the crystal's structure and ground state.", "Without a U, the gap in r²SCAN of a compound with moments on an open d shell can be several times too narrow."]}, "run_times": {"this_property": ["r²SCAN single point, 12 runs (spin-polarised): from 12 s (14 atoms, 4×4×4 k-mesh) to 39 s (28 atoms, 32 k-points) on 16 vCPUs (Intel Xeon), summing to 5.5 min.", "r²SCAN single point (14 atoms, 4×4×4 k-mesh, spin-polarised): 47 s on 4 vCPUs (Intel Xeon).", "UppASD, classical Heisenberg Monte Carlo temperature scan with the model's ground state and spin waves (4 spins and 32 couplings per cell, supercells of some thousands of spins): 19 s on 16 vCPUs (AMD EPYC).", "Together these used 96 vCPU-minutes."]}}